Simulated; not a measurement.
{"material": "amorphous In₈₄Sn₁₁Al₅ oxide", "family": "amorphous oxide semiconductors", "design": {"base": "In", "second": "Sn", "second_percent": 11, "third": "Al", "third_percent": 5, "fourth": null, "fourth_percent": 0}, "nominal_atomic_percent": {"Al": 1.96, "In": 32.88, "O": 60.86, "Sn": 4.31}, "method": "One cell of this glass, which learned potentials quenched from the melt and DFT then relaxed. One cell's values scatter about the glass's. Springs kept the hot anions from pairing. So fast a quench leaves more disorder than a real glass has, and the composition may really crystallise or unmix. VASP then calculated the cells in r²SCAN+rVV10 at one k-point, without spin. A cell counts as relaxed if no force is over 0.15 eV/Å. A learned potential proposes how the ions follow a strain or a field, and directions in which it slides are pinned. That can leave one cell's modulus a fifth too high. The moduli are Voigt's averages, an upper bound. Neighbours are counted within 1.32 times the cation's usual distance to its three nearest anions, and their means are over the cations. The mean bond length averages each kind of bond's median. The formation energy is from the elements' crystals and molecules, whose runs had their own cutoff and k-meshes, with no correction. The electrons' responses are plain r²SCAN's. ε∞ is from our DFT code, by perturbation theory on a 3×3×3 mesh, with the cells as VASP had relaxed them. The ions' part of κ is VASP's, with Born charges from a finite field at one k-point. The spectrum is VASP's, of independent electrons on a 3×3×3 mesh, with the empty bands raised by HSE06's shift. Tauc's line is fitted where α is 30,000 to 200,000 per cm, and no gap is given where it ends well below the cells' lowest transitions. The index is at 633 nm, from our DFT code's ε∞, with that spectrum's dispersion.", "check_against_measurements": {"summary": "Against measurements on dense films and bulk glasses of oxides and oxynitrides, this method's mean error, and its root-mean-square error in a change, were: density 1% low and 5% (45 cases); Young's modulus 18% low and 21% (29 cases); index 1% high and 3% (34 cases); dielectric constant κ 3% low and 37% (76 cases); Tauc gap 13% low and 23% (31 cases, and 1 with no value). Over amorphous materials of all sorts, they were 1% high and 2% for 50 bond lengths, and 1% high and 13% for 53 coordination numbers. No formation energy or thermal conductivity was compared. Those cases had ε∞ from VASP's finite field at one k-point, so the index and κ with our DFT code's ε∞ haven't been compared with measurements.", "properties": {"density": {"bar": "met", "least_change_taken_as_resolved": "12%"}, "Young's modulus": {"bar": "missed, with an error in a change of 21% (23% among films), against a bar of 11% and 64% for predicting no change", "least_change_taken_as_resolved": "26%"}, "refractive index": {"bar": "missed, with an error in a change of 4.1% among films, against a bar of 3.5% and 19% for predicting no change", "least_change_taken_as_resolved": "7%"}, "dielectric constant κ": {"bar": "missed, with an error in a change of 37% (45% among films), against a bar of 15% and 90% for predicting no change", "least_change_taken_as_resolved": "57%"}, "mean bond length": {"bar": "missed, with an error in a change of 2.7% among films, against a bar of 2% and 22% for predicting no change", "least_change_taken_as_resolved": "4%"}, "mean coordination number": {"bar": "missed, with an error in a change of 13% (15% among films), against a bar of 10% and 69% for predicting no change", "least_change_taken_as_resolved": "17%"}}}, "atoms_in_the_cell": {"Al": 2, "In": 32, "O": 61, "Sn": 5}, "density_g_per_cm3": 6.65, "youngs_modulus_gpa": 117.011, "mean_coordination": 5.564, "mean_bond_length_angstrom": 2.132, "formation_energy_ev_per_atom": -1.852, "static_dielectric_constant": 15.929, "refractive_index": 2.158, "bulk_modulus_gpa": 106.446, "shear_modulus_gpa": 44.431, "electronic_dielectric_constant": 4.363, "hse06_gap_between_levels_at_gamma_ev": 2.13, "failures": [], "structure_from_the_learned_potential": {"cubic_cell_side_angstrom": 11.0, "positions_angstrom": {"Al": [[3.554, 4.697, 7.339], [9.955, 4.452, 5.741]], "In": [[7.06, 5.293, 7.933], [1.603, 2.098, 6.4], [5.201, 5.472, 2.421], [6.065, 2.015, 8.141], [8.244, 3.637, 10.759], [9.854, 5.98, 2.841], [7.602, 0.161, 5.248], [0.109, 1.064, 10.468], [4.838, 3.032, 5.096], [0.043, 10.146, 6.882], [9.199, 2.168, 7.87], [0.34, 3.649, 1.435], [3.332, 2.257, 2.479], [4.931, 8.23, 9.687], [2.006, 6.618, 0.724], [3.342, 10.112, 1.147], [7.302, 5.953, 4.886], [3.933, 10.521, 6.982], [4.774, 4.646, 10.393], [5.978, 0.775, 0.171], [10.237, 6.725, 9.419], [1.937, 8.362, 3.827], [8.733, 0.431, 1.911], [7.44, 6.719, 10.946], [0.534, 0.911, 3.422], [4.402, 7.569, 6.006], [8.471, 10.118, 9.565], [10.295, 8.825, 1.264], [4.342, 10.891, 4.133], [7.925, 3.209, 2.954], [3.208, 1.617, 9.869], [1.085, 6.807, 6.701]], "O": [[8.581, 7.526, 1.589], [6.535, 4.863, 0.786], [7.567, 2.102, 1.084], [4.921, 9.746, 2.53], [1.497, 2.115, 8.498], [0.598, 5.242, 10.807], [5.767, 6.186, 9.341], [10.305, 10.249, 2.953], [7.265, 10.237, 0.982], [5.798, 7.75, 0.629], [6.062, 6.457, 6.402], [7.565, 3.371, 8.759], [7.17, 0.643, 9.419], [3.672, 5.371, 0.975], [7.554, 1.703, 6.656], [9.808, 10.526, 0.169], [1.007, 5.416, 2.436], [4.612, 10.161, 10.463], [9.305, 4.355, 1.502], [5.154, 3.883, 7.031], [3.08, 6.383, 7.156], [3.798, 4.136, 3.453], [1.436, 2.92, 3.343], [1.771, 10.72, 10.587], [2.914, 6.614, 4.435], [0.394, 7.958, 10.767], [6.41, 4.291, 3.924], [2.924, 7.7, 10.042], [10.614, 1.652, 1.614], [3.438, 1.324, 5.594], [10.936, 7.804, 2.969], [5.182, 2.658, 10.079], [0.572, 0.592, 5.45], [7.807, 9.557, 3.645], [0.493, 8.523, 5.431], [10.571, 3.022, 6.553], [0.384, 5.446, 5.263], [5.692, 10.614, 5.69], [2.325, 8.409, 1.804], [2.471, 0.22, 2.882], [8.501, 8.107, 9.581], [8.45, 1.372, 3.747], [4.737, 8.768, 7.725], [3.366, 9.227, 5.172], [8.98, 6.995, 4.484], [2.642, 3.934, 5.98], [8.591, 5.503, 9.729], [1.962, 10.184, 7.811], [10.047, 0.246, 8.508], [9.323, 4.307, 4.09], [3.973, 1.221, 0.848], [10.138, 2.863, 9.781], [6.08, 7.071, 3.401], [0.275, 5.388, 8.112], [8.532, 5.127, 6.519], [5.16, 1.753, 3.472], [9.147, 9.886, 5.981], [4.252, 1.09, 8.205], [0.254, 8.185, 8.141], [3.073, 4.311, 8.999], [1.646, 2.698, 0.006]], "Sn": [[2.003, 4.835, 4.163], [1.032, 3.935, 9.323], [6.608, 8.717, 2.246], [9.646, 8.832, 4.351], [1.626, 9.051, 9.429]]}}, "structure_relaxed_by_dft": {"cubic_cell_side_angstrom": 10.978, "positions_angstrom": {"Al": [[3.552, 4.703, 7.32], [9.943, 4.455, 5.746]], "In": [[7.045, 5.282, 7.937], [1.63, 2.092, 6.391], [5.159, 5.489, 2.45], [6.04, 2.016, 8.112], [8.233, 3.622, 10.746], [9.848, 5.967, 2.865], [7.596, 0.188, 5.223], [0.097, 1.057, 10.435], [4.867, 3.013, 5.078], [0.051, 10.129, 6.867], [9.176, 2.187, 7.842], [0.331, 3.634, 1.427], [3.328, 2.245, 2.474], [4.92, 8.195, 9.668], [1.987, 6.594, 0.727], [3.334, 10.083, 1.143], [7.325, 5.914, 4.897], [3.949, 10.475, 6.975], [4.757, 4.605, 10.398], [5.967, 0.764, 0.171], [10.203, 6.704, 9.388], [1.946, 8.359, 3.806], [8.712, 0.425, 1.902], [7.401, 6.685, 10.946], [0.525, 0.915, 3.417], [4.435, 7.546, 5.947], [8.451, 10.09, 9.505], [10.229, 8.794, 1.244], [4.344, 10.877, 4.129], [7.871, 3.208, 2.94], [3.194, 1.556, 9.846], [1.09, 6.801, 6.68]], "O": [[8.525, 7.508, 1.61], [6.504, 4.833, 0.835], [7.544, 2.084, 1.074], [4.906, 9.72, 2.531], [1.49, 2.103, 8.486], [0.577, 5.233, 10.781], [5.749, 6.154, 9.352], [10.294, 10.228, 2.94], [7.239, 10.203, 0.978], [5.754, 7.721, 0.654], [6.087, 6.449, 6.407], [7.537, 3.363, 8.754], [7.128, 0.619, 9.37], [3.652, 5.35, 0.989], [7.527, 1.747, 6.611], [9.768, 10.498, 0.144], [1.004, 5.398, 2.431], [4.582, 10.141, 10.408], [9.277, 4.343, 1.525], [5.147, 3.885, 7.015], [3.088, 6.39, 7.102], [3.791, 4.104, 3.45], [1.419, 2.911, 3.341], [1.759, 10.696, 10.561], [2.949, 6.596, 4.364], [0.383, 7.943, 10.738], [6.374, 4.288, 3.938], [2.912, 7.655, 10.004], [10.59, 1.641, 1.593], [3.447, 1.351, 5.539], [10.922, 7.787, 2.94], [5.162, 2.624, 10.058], [0.586, 0.591, 5.441], [7.794, 9.562, 3.637], [0.507, 8.511, 5.41], [10.565, 3.013, 6.528], [0.379, 5.448, 5.226], [5.698, 10.603, 5.694], [2.343, 8.376, 1.79], [2.462, 0.208, 2.882], [8.472, 8.079, 9.583], [8.475, 1.395, 3.736], [4.741, 8.718, 7.702], [3.371, 9.207, 5.163], [8.966, 7.008, 4.496], [2.622, 3.946, 5.978], [8.569, 5.483, 9.729], [1.976, 10.155, 7.795], [10.024, 0.258, 8.479], [9.22, 4.34, 4.122], [3.964, 1.204, 0.851], [10.116, 2.864, 9.76], [6.059, 7.069, 3.448], [0.283, 5.376, 8.083], [8.563, 5.154, 6.572], [5.195, 1.741, 3.435], [9.132, 9.89, 5.973], [4.208, 1.123, 8.134], [0.233, 8.179, 8.113], [3.066, 4.33, 8.979], [1.661, 2.695, 0.012]], "Sn": [[2.007, 4.821, 4.152], [1.042, 3.93, 9.304], [6.592, 8.69, 2.258], [9.634, 8.832, 4.341], [1.622, 9.019, 9.407]]}}, "run_times": ["r²SCAN response to a field in our DFT code, 4 runs (97 to 100 atoms): 26 to 36 s each on one H100."]}